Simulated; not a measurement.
{"formula": "LaScIn2", "space_group": "Fm-3m", "property": "orbital make-up of the electronic states", "method": {"name": "r²SCAN, with Löwdin's projections of the states", "program": "our DFT code", "known_error": "In our tests on 61 crystals, our DFT code and VASP agreed within 0.05 eV on a centre and 1 point on a share nine times in ten, but another choice of orbitals often changes a share by 10 to 60% of itself, and typically moves a centre by 0.1 eV, or by 0.3 for an early metal's d and 0.7 for a metal's p."}, "notes": ["Our DFT code projects the states on free atoms' orbitals, made orthogonal by Löwdin's method, and our own script averages over energy, so counts and shares are approximate.", "A shell's centre is the mean energy of the middle 80% of its filled states, over all its element's atoms, and its marks are the means around their 10% and 90% points. Its count includes its share of the bonds, so a formally empty shell has one too.", "Energies are from the Fermi level, and states are counted down to −12 eV, or −17 for La 5d, Sc 3d, In 5s and In 5p. A shell may have gaps between its marks, so its centre is a mean and needn't be a level. Weight in a distant band can pull a mark far out, and the centre too.", "Densities of states are of both spins, and are converged to about 5%, except beside narrow peaks and in dips. Those at the Fermi level are averaged over about 0.1 eV, so beside a steep edge they take in its tail.", "The rest of the states lies in shells that aren't named, such as most elements' outer s, or in no orbital, as between the atoms. Most metals' empty p shells aren't projected on, so their neighbours' counts and shares take in part of that weight.", "The d shells of La and Sc are wide enough to take in part of the neighbours' states, so their weight in the filled states and at the Fermi level can be too high.", "The f shell of La is empty in the free atom, so its count is mixed in from other states, and its weight in the filled states and at the Fermi level depends much on the projection.", "These states are calculated without spin–orbit coupling, which would split In 5p."], "caution": "The crystal's structure or ground state is in some doubt; see the notes after the results.", "values": {"filled_shells": {"La 5d": {"electrons_per_atom": 2.5, "centre_eV": -2.26, "lower_mark_eV": -5.6, "upper_mark_eV": -0.3}, "La 4f": {"electrons_per_atom": 0.2, "centre_eV": -1.02, "lower_mark_eV": -3.0, "upper_mark_eV": -0.2}, "Sc 3d": {"electrons_per_atom": 1.6, "centre_eV": -1.23, "lower_mark_eV": -4.5, "upper_mark_eV": -0.2}, "In 5s": {"electrons_per_atom": 1.2, "centre_eV": -5.58, "lower_mark_eV": -6.9, "upper_mark_eV": -3.2}, "In 5p": {"electrons_per_atom": 2.1, "centre_eV": -1.96, "lower_mark_eV": -4.8, "upper_mark_eV": -0.6}}, "states_at_the_fermi_level_per_eV_per_atom": 0.55, "mean_states_per_eV_per_atom_in_ranges_from_the_fermi_level": {"−1.5 to 0 eV": 0.64, "−0.3 to 0 eV": 0.65, "0 to 0.3 eV": 0.46, "0 to 1.5 eV": 1.17}, "shares_at_the_fermi_level_percent": {"Sc 3d": 39, "La 5d": 25, "In 5p": 21, "In 5s": 5, "La 4f": 5, "the rest": 5}, "states_at_the_fermi_level_per_eV_per_atom_of_its_element": {"La 5d": 0.56, "La 4f": 0.11, "Sc 3d": 0.86, "In 5s": 0.057, "In 5p": 0.23}}, "structure": {"cell": {"a": 7.539}, "sites": [["La", "4a", 0, 0, 0], ["Sc", "4b", 0.5, 0.5, 0.5], ["In", "8c", 0.25, 0.25, 0.25]], "relaxed_in": "r²SCAN", "starting_structure": "a calculated one from the Alexandria database"}, "ground_state": {"method": "r²SCAN", "program": "our DFT code", "energy_above_hull_meV_per_atom": 71, "magnetic_order": "none"}, "notes_on_the_results": {"notes": ["Within 1.5 eV of the Fermi level the density of states, per eV and atom and averaged over about 0.1 eV, is highest (2.77) at +0.80 eV. It stays above half of that from +0.53 to +0.93 eV. Within 1.5 eV of the Fermi level it is lowest (0.42) at +0.25 eV.", "The remaining notes are on the crystal's structure and ground state.", "Another structure of this formula, one from Alexandria in space group P4/mmm, lies 42 meV per atom below the crystal."]}, "run_times": {"this_property": ["Our DFT code, r²SCAN single point with density of states (4 atoms, 8×8×8 k-mesh, 15×15×15 k-mesh for the density of states): 13 s on 4 vCPUs (Intel Xeon)."]}}